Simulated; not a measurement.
{"material": "amorphous SiO₂/largely crystalline HfO₂ with an oxide layer of 75% Sr and 25% Ba", "family": "dipole layers between amorphous silica and largely crystalline hafnia", "design": {"dopant": "Ba", "codopant": "Sr", "share": 75}, "added_cations_1e14_per_cm2": {"Ba": 1.81, "Sr": 5.44}, "method": "Learned potentials made this structure. NEP89 quenched the two films, and PET-MAD relaxed them, and then, with every mass set to 25 u, melted the middle of the stack at 5000 K, held it at 3200 K for 4.5 ps, cooled it to 1400 K in 9 ps and then to 100 K, and relaxed it. r²SCAN at 500 eV (PAW, Γ point, dipole correction) then relaxed it for up to 12 steps, towards 0.12 eV/Å. Atoms tagged 0 stayed where the potentials put them, and those tagged 2 moved as one body. The undoped stacks' and crystalline oxides' values were calculated beforehand in the DFT code, with the same PAW files. A threshold shift is the vacuum step of a blank, which is the same stack with a layer of HfO₂, less this stack's.", "check_against_measurements": "This method missed its check: for six elements, differences between mean shifts were 0.32 V off, where 0.25 was allowed and predicting no change gives 0.44. That supports a large change's direction, and not its size. The other quantities are unchecked. No measured shift was compared for Ba. Measured with Sr alone, in other stacks: the most negative of five caps of unknown dose (Kirsch et al., Applied Physics Letters, 2008), whose shifts were 0.25 to 0.6 V in size (Sivasubramani et al., VLSI Symposium 2007).", "limits": "There is no silicon channel, gate metal or fixed charge, and the layer was put at the interface by hand. The potentials have no explicit long-range electrostatics. PET-MAD's energies favour large dipoles more than r²SCAN's do, so it probably exaggerates differences between layers. The slab's free faces can set its gap. The melt's height is fixed by an assumed volume for each oxide, which the added thickness mostly repeats.", "note": "This is one small glass. Its step scatters from glass to glass by 0.6 to 1.2 V, depending on the layer, so only the mean of many is a prediction. A state's shares are as the DFT code divides it among the atoms, and another division would give other shares.", "zero_of_the_shifts": "The blank only adds HfO₂ to HfO₂, which should shift nothing, yet its vacuum step lies 0.26 ± 0.05 V from that of the stack with no layer, for an unknown cause. So the zero of these shifts is unsure by about that much, and those from the blank were mostly more negative than the measured ones.", "threshold_shift_of_all_cells_V": {"mean": -1.08, "standard_error": 0.088, "cells": 127, "mean_from_the_stack_with_no_layer": -0.823}, "r2SCAN": {"vacuum_step_hafnia_less_silica_eV": 0.093, "slab_gap_eV": 3.803, "highest_filled_state_shares": {"Si": 0.02, "O": 0.95, "Hf": 0.0, "Ba": 0.0, "Sr": 0.02}, "lowest_empty_state_shares": {"Si": 0.17, "O": 0.65, "Hf": 0.02, "Ba": 0.04, "Sr": 0.12}, "threshold_shift_V": -2.175, "largest_force_left_eV_per_angstrom": 0.094, "dopants": {"Ba": {"effective_coordination_number": 4.09, "oxygen_bond_angstrom": 2.575, "share_of_its_oxygens_on_Si": 0.57, "share_of_its_oxygens_on_Hf": 0.43}, "Sr": {"effective_coordination_number": 4.71, "oxygen_bond_angstrom": 2.453, "share_of_its_oxygens_on_Si": 0.67, "share_of_its_oxygens_on_Hf": 0.33}}, "Si_O_Si_bridges": 43, "oxygens_on_one_Si": 10, "O_O_bonds": 0}, "structure_from_the_learned_potentials": {"cell_angstrom": [10.5, 10.5, 29.0], "elements": "Si Si Si O O Si O Si O O O O O Si O Si O Si O O O Si O O Si O O O O O Si Si Si O Si Si O Si O O O O Si O Si O O O O O Si Si O O O Si Si O O O Si O O Si O O O O O O O O Hf O O O Hf O O O O O O O O O O O Hf Hf O O O O Hf O Hf Hf Hf Hf Hf O O O O Hf O Hf O Hf Hf O O O O Hf O O Hf O Hf Hf Hf O O Hf Hf O Hf Hf O O O O Hf O O O O O O O O O Ba O Sr Sr Sr Sr Ba O O O O O Sr O O Sr", "tags": "1000001001111010101000100000111111001100000110100011111111101111011010001222122122122221111112211121212112121222112111222112211122122121112212211111111111111111", "positions_angstrom": [[0.893, 9.001, 12.525], [4.351, 6.326, 8.716], [2.448, 8.462, 7.868], [2.838, 4.144, 6.027], [7.627, 9.33, 5.17], [5.653, 1.527, 7.617], [5.118, 0.835, 8.952], [7.677, 0.293, 5.864], [6.146, 0.677, 6.298], [1.95, 8.082, 11.654], [8.21, 10.326, 14.228], [3.793, 6.523, 10.273], [0.151, 7.978, 13.493], [7.079, 5.138, 5.97], [6.936, 1.611, 12.86], [1.261, 4.443, 6.277], [2.84, 5.821, 12.742], [0.442, 7.311, 6.218], [4.322, 9.801, 10.731], [1.574, 8.473, 6.484], [0.241, 3.421, 5.476], [9.214, 2.897, 5.792], [9.408, 4.197, 9.865], [8.537, 1.519, 5.133], [8.112, 7.9, 5.8], [5.745, 7.101, 8.558], [7.882, 7.853, 7.421], [10.353, 6.924, 7.669], [3.914, 3.042, 11.323], [0.135, 10.004, 11.468], [0.066, 7.556, 9.156], [9.344, 10.076, 10.48], [8.153, 5.073, 10.585], [0.479, 6.162, 9.99], [7.291, 6.694, 8.41], [4.309, 4.074, 6.706], [8.045, 10.137, 11.43], [7.404, 0.082, 12.882], [3.362, 9.729, 8.215], [4.557, 2.524, 7.018], [8.149, 4.062, 5.408], [8.451, 0.153, 7.282], [8.473, 1.536, 8.15], [9.481, 8.677, 9.639], [3.741, 0.138, 9.478], [7.405, 5.312, 7.562], [1.417, 8.438, 9.096], [3.285, 7.091, 7.782], [7.002, 2.208, 8.22], [9.685, 7.836, 5.365], [4.622, 9.525, 12.311], [8.141, 5.269, 13.843], [8.158, 6.514, 9.752], [4.272, 7.966, 12.578], [6.874, 4.292, 14.062], [2.488, 2.508, 10.9], [2.428, 0.932, 13.423], [9.128, 0.954, 9.554], [2.592, 1.869, 14.676], [4.376, 4.826, 8.14], [3.223, 7.013, 11.738], [6.741, 4.44, 10.423], [1.78, 1.796, 12.19], [0.439, 4.566, 9.431], [0.984, 4.418, 7.897], [1.438, 3.679, 10.369], [2.647, 1.276, 9.787], [9.368, 2.627, 7.39], [6.11, 9.563, 12.91], [7.318, 6.586, 5.235], [1.026, 5.926, 5.64], [5.529, 4.662, 5.78], [1.322, 9.902, 19.713], [3.833, 6.428, 22.044], [6.321, 1.182, 23.803], [3.834, 9.927, 22.046], [6.551, 2.94, 19.629], [6.363, 6.428, 21.846], [1.116, 6.424, 21.868], [2.504, 4.694, 19.705], [6.32, 4.679, 23.801], [3.521, 1.174, 23.864], [5.24, 1.219, 20.214], [8.76, 8.176, 23.867], [1.075, 4.674, 23.824], [6.32, 8.184, 23.796], [9.09, 2.921, 22.052], [8.559, 5.352, 12.138], [6.49, 9.906, 19.777], [3.975, 8.221, 18.302], [5.197, 8.143, 20.14], [10.476, 6.371, 18.184], [7.694, 8.294, 19.772], [6.362, 9.935, 21.842], [2.372, 6.425, 23.447], [5.17, 2.894, 18.152], [1.4, 6.488, 19.684], [9.154, 4.714, 18.728], [10.208, 1.173, 22.347], [9.41, 1.379, 18.304], [7.613, 9.926, 23.431], [2.485, 8.218, 19.901], [1.117, 9.926, 21.866], [3.333, 4.643, 16.196], [0.058, 3.144, 18.274], [2.372, 2.923, 23.447], [8.035, 3.083, 18.082], [10.205, 4.672, 22.349], [9.52, 4.49, 14.391], [7.613, 6.426, 23.434], [2.372, 9.925, 23.448], [9.09, 9.924, 22.05], [5.272, 10.025, 18.217], [2.531, 1.157, 20.102], [6.365, 2.924, 21.844], [1.432, 2.938, 19.776], [5.182, 6.336, 18.198], [7.705, 0.961, 19.385], [7.613, 2.922, 23.433], [3.52, 8.175, 23.863], [4.952, 4.677, 22.328], [3.872, 4.695, 18.126], [6.495, 6.357, 19.708], [1.117, 2.919, 21.865], [3.836, 2.926, 22.048], [9.17, 8.016, 18.452], [3.896, 1.152, 18.616], [2.661, 6.585, 18.014], [4.95, 8.179, 22.325], [4.953, 1.177, 22.327], [10.332, 9.911, 18.277], [1.076, 8.176, 23.824], [8.759, 4.672, 23.865], [10.48, 8.145, 20.196], [10.206, 8.175, 22.349], [5.237, 4.623, 20.136], [10.49, 1.267, 20.122], [7.953, 6.285, 18.24], [1.077, 1.177, 23.824], [8.763, 1.172, 23.866], [10.497, 4.713, 20.266], [9.09, 6.425, 22.055], [3.519, 4.677, 23.862], [2.702, 10.019, 18.128], [2.482, 6.947, 15.454], [1.496, 10.09, 13.63], [1.203, 3.109, 16.106], [10.072, 9.69, 15.477], [8.044, 2.406, 14.988], [6.598, 8.326, 15.383], [4.435, 3.87, 13.84], [4.257, 8.203, 16.333], [3.862, 0.24, 13.045], [8.392, 8.792, 16.872], [7.731, 4.617, 20.123], [7.909, 6.743, 14.342], [6.125, 2.33, 10.783], [9.797, 1.424, 16.351], [2.644, 2.689, 18.071], [0.383, 5.706, 12.628]]}, "structure_after_r2SCAN": {"cell_angstrom": [10.5, 10.5, 29.0], "elements": "Si Si Si O O Si O Si O O O O O Si O Si O Si O O O Si O O Si O O O O O Si Si Si O Si Si O Si O O O O Si O Si O O O O O Si Si O O O Si Si O O O Si O O Si O O O O O O O O Hf O O O Hf O O O O O O O O O O O Hf Hf O O O O Hf O Hf Hf Hf Hf Hf O O O O Hf O Hf O Hf Hf O O O O Hf O O Hf O Hf Hf Hf O O Hf Hf O Hf Hf O O O O Hf O O O O O O O O O Ba O Sr Sr Sr Sr Ba O O O O O Sr O O Sr", "tags": "1000001001111010101000100000111111001100000110100011111111101111011010001222122122122221111112211121212112121222112111222112211122122121112212211111111111111111", "positions_angstrom": [[0.899, 9.045, 12.479], [4.351, 6.326, 8.716], [2.448, 8.462, 7.868], [2.838, 4.144, 6.027], [7.627, 9.33, 5.17], [5.653, 1.527, 7.617], [5.11, 0.845, 8.951], [7.677, 0.293, 5.864], [6.146, 0.677, 6.298], [1.932, 8.114, 11.596], [8.267, 10.318, 14.102], [3.786, 6.528, 10.257], [0.134, 8.039, 13.44], [7.079, 5.138, 5.97], [6.862, 1.539, 12.788], [1.261, 4.443, 6.277], [2.751, 5.816, 12.663], [0.442, 7.311, 6.218], [4.391, 9.702, 10.677], [1.574, 8.473, 6.484], [0.241, 3.421, 5.476], [9.214, 2.897, 5.792], [9.381, 4.194, 9.805], [8.537, 1.519, 5.133], [8.112, 7.9, 5.8], [5.745, 7.101, 8.558], [7.882, 7.853, 7.421], [10.353, 6.924, 7.669], [3.891, 3.081, 11.241], [0.129, 10.057, 11.448], [0.068, 7.539, 9.158], [9.346, 10.081, 10.454], [8.137, 5.07, 10.531], [0.474, 6.142, 9.988], [7.291, 6.694, 8.41], [4.309, 4.074, 6.706], [8.014, 10.102, 11.343], [7.392, 0.033, 12.804], [3.362, 9.729, 8.215], [4.557, 2.524, 7.018], [8.149, 4.062, 5.408], [8.451, 0.153, 7.282], [8.473, 1.536, 8.15], [9.503, 8.679, 9.628], [3.763, 0.102, 9.495], [7.405, 5.312, 7.562], [1.419, 8.42, 9.089], [3.285, 7.091, 7.782], [7.002, 2.208, 8.22], [9.685, 7.836, 5.365], [4.645, 9.476, 12.276], [8.137, 5.213, 13.78], [8.18, 6.531, 9.736], [4.22, 7.941, 12.579], [6.872, 4.237, 13.949], [2.471, 2.491, 10.891], [2.506, 0.934, 13.406], [9.149, 0.964, 9.536], [2.721, 1.847, 14.666], [4.376, 4.826, 8.14], [3.179, 7.018, 11.7], [6.712, 4.484, 10.319], [1.8, 1.839, 12.228], [0.424, 4.548, 9.424], [0.984, 4.418, 7.897], [1.393, 3.614, 10.335], [2.643, 1.201, 9.845], [9.368, 2.627, 7.39], [6.131, 9.472, 12.87], [7.318, 6.586, 5.235], [1.026, 5.926, 5.64], [5.529, 4.662, 5.78], [1.422, 10.1, 19.436], [3.915, 6.628, 21.746], [6.402, 1.382, 23.505], [3.915, 10.128, 21.747], [6.623, 3.127, 19.321], [6.444, 6.628, 21.548], [1.197, 6.624, 21.569], [2.58, 4.892, 19.454], [6.401, 4.88, 23.502], [3.603, 1.374, 23.566], [5.321, 1.41, 19.901], [8.842, 8.376, 23.568], [1.157, 4.875, 23.525], [6.402, 8.385, 23.498], [9.171, 3.121, 21.753], [8.54, 5.304, 12.079], [6.571, 10.093, 19.478], [4.039, 8.428, 18.034], [5.271, 8.338, 19.827], [10.554, 6.588, 17.878], [7.771, 8.465, 19.579], [6.444, 10.135, 21.544], [2.454, 6.625, 23.148], [5.26, 3.08, 17.83], [1.465, 6.679, 19.405], [9.223, 4.907, 18.415], [10.289, 1.373, 22.048], [9.489, 1.552, 18.065], [7.695, 10.126, 23.133], [2.563, 8.414, 19.62], [1.198, 10.126, 21.567], [3.356, 4.828, 15.942], [0.126, 3.326, 17.99], [2.453, 3.124, 23.148], [8.109, 3.253, 17.777], [10.286, 4.873, 22.051], [9.518, 4.445, 14.318], [7.695, 6.626, 23.135], [2.454, 10.125, 23.149], [9.171, 10.124, 21.751], [5.354, 10.214, 17.912], [2.619, 1.356, 19.804], [6.446, 3.124, 21.545], [1.514, 3.138, 19.492], [5.282, 6.534, 17.87], [7.788, 1.151, 19.118], [7.694, 3.122, 23.134], [3.602, 8.375, 23.564], [5.033, 4.878, 22.029], [3.936, 4.893, 17.876], [6.564, 6.551, 19.411], [1.199, 3.12, 21.566], [3.917, 3.127, 21.749], [9.227, 8.213, 18.254], [3.969, 1.349, 18.309], [2.752, 6.759, 17.771], [5.032, 8.379, 22.027], [5.034, 1.378, 22.028], [10.431, 10.088, 18.015], [1.158, 8.377, 23.525], [8.841, 4.872, 23.566], [10.563, 8.338, 19.917], [10.287, 8.376, 22.05], [5.303, 4.816, 19.812], [10.577, 1.462, 19.838], [8.026, 6.502, 17.95], [1.158, 1.377, 23.525], [8.844, 1.372, 23.567], [10.561, 4.923, 19.952], [9.172, 6.625, 21.756], [3.601, 4.877, 23.563], [2.776, 10.213, 17.841], [2.481, 7.131, 15.248], [1.568, 10.092, 13.58], [1.202, 3.256, 15.832], [10.144, 9.807, 15.388], [7.963, 2.35, 14.929], [6.658, 8.302, 15.352], [4.42, 3.923, 13.765], [4.276, 8.393, 16.063], [3.908, 0.252, 12.924], [8.352, 9.118, 16.788], [7.802, 4.808, 19.8], [7.945, 6.686, 14.29], [6.097, 2.383, 10.771], [9.877, 1.554, 16.112], [2.726, 2.914, 17.801], [0.317, 5.774, 12.639]]}, "run_times": ["melt and quench of 2 cells with the learned potential PET-MAD, 64 runs (160 atoms): 2,636 to 7,212 s each on 4 vCPUs (AMD EPYC, Intel Xeon).", "r²SCAN relaxation, 127 runs (160 atoms): 93 to 1,221 s each on 16 vCPUs (AMD EPYC, Intel Xeon).", "HSE06 single point, 4 runs (160 atoms): 686 to 1,504 s each on 16 vCPUs (AMD EPYC, Intel Xeon)."]}